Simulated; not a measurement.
{"material": "Al0.75Sc0.25N with Ga on 16.7% of the cation sites, as a (0001) film at -1% biaxial strain", "wanted": "its permittivity, stiffness and piezoelectric constants", "series": ["Al0.75Sc0.25N with 8 X on cation sites, in a cell of 48 formula units, as a film at -1% strain: the element X changes", "Al0.75Sc0.25N with n Ga on cation sites, in a cell of 48 formula units, as a film at -1% strain: the number n changes", "Al0.75Sc0.25N with 8 Ga on cation sites, in a cell of 48 formula units, as a film: the strain changes"], "method": "Plane-wave PAW DFT in our DFT code, at 0 K, in a neutral periodic cell of 48 formula units, Al28Sc12Ga8N48, with a smooth cutoff centred at 570 eV (510 in HSE06). Structures were searched with the learned potential PET-MAD, and relaxed on the forces of r²SCAN+rVV10. The cations are in one fixed quasi-random arrangement. The film is a bulk cell with no surfaces, whose plane is held at this strain from the same composition's stress-free wurtzite phase (positive is tensile). Its height is free. Values in r²SCAN, PBEsol and LDA are each relaxed again in that functional, on its own lattice. Gaps are between the last filled and the first empty level on four k-points that include Γ, after a search for lower electronic states, and HSE06's are on the r²SCAN+rVV10 structures. Optical permittivities and Born charges are by perturbation theory, on k-points that our DFT code refines. The ions' harmonic response, the stiffness and the Berry phases are by finite differences on the k-point (¼, ¼, ¼).", "definitions": "Permittivities are relative and at fixed strain, stiffnesses are at fixed field, and piezoelectric constants are the proper ones. All are those of one domain, with no part from moving walls, hopping defects or a change of phase. Axis 3 is c, from a cation to the anion that it bonds along c, and the tensors are averaged about it. d33f = e33/C33 and e31f = e31 − e33·C13/C33 are a clamped film's, kt² = e33²/(e33² + ε₀·ε33·C33), and the sound speed is the longitudinal one at open circuit. Stiffnesses are the slopes of the stress in the strained state, and C13 is that of σ3. The effective polar frequency is that at which one vibration with all the Born charges' strength would give the ions' part of the permittivity. The shifts are means along axis 3, for a field or a strain along it, and linearity is tested only there. Coordinations are Hoppe's effective ones.", "known_errors": ["Mean errors of r²SCAN+rVV10 against measurements at room temperature, with marks that were set beforehand: undoped wurtzites' stiffness, 5% on 15 values (mark 10%); undoped wurtzites' piezoelectric constants, 17% on 6 values (mark 20%); undoped wurtzites' static permittivity, 8% on 5 values (mark 15%); AlScN's stiffness, 5% on 14 values (mark 10%) and 8% on 6 changes with doping (mark 50%); AlScN's piezoelectric constants e, 10% on 11 values (mark 20%) and 22% on 2 changes with doping (mark 50%); AlScN's piezoelectric constants d, 13% on 7 values (mark 30%); d33 in wurtzite alloys other than AlScN, 57% on 4 values (mark 30%), which misses; their gain in d33, 37% on 6 changes with doping (mark 50%); AlN alloys' coupling, 36% on 7 values (mark 30%) and 65% on 2 changes with doping (mark 50%), which misses; AlN alloys' sound speed, 6% on 5 values (mark 7%) and 20% on 3 changes with doping (mark 50%); AlN alloys' static permittivity, 19% on 8 values (mark 20%); wurtzites' optical permittivity, 12% on 11 values (mark 10%) and 37% on 5 changes with doping (mark 50%), which misses.", "For AlN and its alloys alone, the sizes were off by these amounts: static permittivity −35 to +15% (9 values); constants e −13 to +24% (14 values); constants d −22 to +28% (9 values); coupling −4 to +94% (7 values); stiffness −16 to +14% (19 values); optical permittivity −6 to −3% (3 values).", "Most alloys' measured values are films' or resonators', and laboratories differ by up to about half, so that error may not all be the method's. Strained films, GaN's piezoelectric constants and hosts other than AlN, GaN and ZnO weren't checked against measurements.", "Against denser k-meshes, in three alloys, the semilocal permittivities, stiffnesses and e33 moved by 0.2% at most, and the shears' e by under 2%.", "In 8 polar cells VASP, along our DFT code's patterns of shifts, differed on average by 12.6% in the ions' part of ε33, 1.2% in e33 and 0.3% in C33.", "In 12 nitride alloys, the standard deviation between two or three quasi-random arrangements was 0 to 8% in e33, 1 to 12% in d33f and 0 to 5% in ε33."], "phases": {"wurtzite": {"static_permittivity_33": {"r²SCAN+rVV10": 11.48, "r²SCAN": 11.52, "PBEsol": 12.17, "LDA": 11.91}, "static_permittivity_11": {"r²SCAN+rVV10": 9.21, "r²SCAN": 9.24, "PBEsol": 9.76, "LDA": 9.56}, "optical_permittivity_33": {"r²SCAN+rVV10": 5.16, "r²SCAN": 5.14, "PBEsol": 5.63, "LDA": 5.56}, "optical_permittivity_11": {"r²SCAN+rVV10": 4.95, "r²SCAN": 4.94, "PBEsol": 5.38, "LDA": 5.31}, "e33_C_per_m2": {"r²SCAN+rVV10": 1.74, "r²SCAN": 1.66, "PBEsol": 1.78, "LDA": 1.88}, "e31_C_per_m2": {"r²SCAN+rVV10": -0.71, "r²SCAN": -0.68, "PBEsol": -0.72, "LDA": -0.75}, "e15_C_per_m2": {"r²SCAN+rVV10": -0.35, "r²SCAN": -0.33, "PBEsol": -0.36, "LDA": -0.38}, "d33f_pm_per_V": {"r²SCAN+rVV10": 6.09, "r²SCAN": 5.82, "PBEsol": 6.74, "LDA": 6.88}, "e31f_C_per_m2": {"r²SCAN+rVV10": -1.5, "r²SCAN": -1.42, "PBEsol": -1.57, "LDA": -1.69}, "thickness_coupling_kt2_percent": {"r²SCAN+rVV10": 9.4, "r²SCAN": 8.7, "PBEsol": 10.0, "LDA": 10.9}, "C33_GPa": {"r²SCAN+rVV10": 285, "r²SCAN": 286, "PBEsol": 264, "LDA": 274}, "C11_GPa": {"r²SCAN+rVV10": 336, "r²SCAN": 335, "PBEsol": 316, "LDA": 331}, "C12_GPa": {"r²SCAN+rVV10": 156, "r²SCAN": 153, "PBEsol": 151, "LDA": 161}, "C13_GPa": {"r²SCAN+rVV10": 130, "r²SCAN": 127, "PBEsol": 127, "LDA": 136}, "C44_GPa": {"r²SCAN+rVV10": 94, "r²SCAN": 94, "PBEsol": 86, "LDA": 90}, "sound_speed_along_c_km_per_s": {"r²SCAN+rVV10": 9.01, "r²SCAN": 9.01, "PBEsol": 8.72, "LDA": 8.81}, "gap_eV": {"r²SCAN+rVV10": 4.04, "r²SCAN": 4.06, "PBEsol": 3.59, "LDA": 3.58, "HSE06": 4.9}, "lattice_constants_A": {"r²SCAN+rVV10": [3.195, 5.1], "r²SCAN": [3.199, 5.111], "PBEsol": [3.2, 5.1], "LDA": [3.175, 5.054]}, "what_explains_them_in_r²SCAN+rVV10": {"c_over_a": 1.596, "mean_u": 0.384, "least_and_most_buckling_of_a_column_A": [0.4, 0.68], "volume_per_cation_site_A3": 22.55, "density_g_per_cm3": 3.874, "by_element": {"Al": {"coordination": 4.0, "bond_A": 1.893, "bader_charge_e": 2.5, "born_charge_11_33_e": [2.61, 2.71], "shift_against_N_pm_per_MV_per_cm": 0.22, "shift_against_N_pm_per_percent_of_strain": 0.81}, "Ga": {"coordination": 4.0, "bond_A": 1.949, "bader_charge_e": 1.65, "born_charge_11_33_e": [2.63, 2.77], "shift_against_N_pm_per_MV_per_cm": 0.26, "shift_against_N_pm_per_percent_of_strain": 0.77}, "Sc": {"coordination": 4.0, "bond_A": 2.064, "bader_charge_e": 1.88, "born_charge_11_33_e": [3.01, 3.22], "shift_against_N_pm_per_MV_per_cm": 0.38, "shift_against_N_pm_per_percent_of_strain": 2.22}, "N": {"coordination": 3.8, "bond_A": 1.931, "bader_charge_e": -2.2, "born_charge_11_33_e": [-2.71, -2.85]}}, "mean_stress_in_the_plane_GPa": -3.6, "effective_polar_frequency_11_33_per_cm": [618, 531], "ions'_part_of_the_permittivity_33": {"linear": 6.31, "between fields of ±1 MV/cm": 6.3}, "with_the_ions_clamped": {"e33_C_per_m2": -0.66, "C33_GPa": 406}, "ions'_part_of_e33_C_per_m2": {"linear": 2.39, "between strains of ±0.5%": 2.39}}}}, "changes": {"from": "Al0.75Sc0.25N with Ga on 16.7% of the cation sites, as a (0001) film at 0% biaxial strain", "the wurtzite phase's static permittivity along c": {"r²SCAN+rVV10": -0.51, "r²SCAN": -0.5, "PBEsol": -0.58, "LDA": -0.57, "methods_agree_on_the_sign": "yes"}, "the wurtzite phase's e33, in C/m²": {"r²SCAN+rVV10": -0.28, "r²SCAN": -0.28, "PBEsol": -0.31, "LDA": -0.32, "methods_agree_on_the_sign": "yes"}, "the wurtzite phase's d33 with its plane clamped, in pm/V": {"r²SCAN+rVV10": -1.68, "r²SCAN": -1.62, "PBEsol": -1.99, "LDA": -2.05, "methods_agree_on_the_sign": "yes"}, "the wurtzite phase's thickness coupling kt², in %": {"r²SCAN+rVV10": -3.5, "r²SCAN": -3.3, "PBEsol": -3.9, "LDA": -4.2, "methods_agree_on_the_sign": "yes"}, "the wurtzite phase's C33, in GPa": {"r²SCAN+rVV10": 25, "r²SCAN": 24, "PBEsol": 25, "LDA": 27, "methods_agree_on_the_sign": "yes"}}, "r²SCAN+rVV10_structure_of_the_wurtzite_phase": {"cell_A": [[9.586, 0.0, 0.0], [0.0, 11.069, 0.0], [0.0, 0.0, 10.201]], "fractional_positions": {"Al": "0.9995 0.0038 0.9992; 0.1610 0.2511 0.0031; 0.9986 0.1632 0.2492; 0.1628 0.4123 0.2469; 0.9942 0.0013 0.5015; 0.9943 0.1663 0.7521; 0.9998 0.4992 0.9986; 0.1574 0.9211 0.2572; 0.9950 0.4983 0.5029; 0.1575 0.7532 0.5051; 0.9924 0.6656 0.7482; 0.1587 0.9190 0.7461; 0.3302 0.1726 0.2595; 0.5023 0.4092 0.2572; 0.5089 0.2495 0.4979; 0.3324 0.4967 0.0088; 0.5009 0.7494 0.9986; 0.5059 0.9214 0.2558; 0.5079 0.7507 0.5041; 0.5033 0.9143 0.7467; 0.8368 0.2469 0.9997; 0.6696 0.1619 0.2562; 0.8341 0.2492 0.5025; 0.6744 0.1642 0.7466; 0.8380 0.7497 0.9978; 0.8381 0.9207 0.2501; 0.6747 0.5003 0.5030; 0.8399 0.9169 0.7499", "Ga": "0.1545 0.2524 0.4997; 0.1589 0.4160 0.7554; 0.0019 0.6698 0.2532; 0.6735 0.9991 0.5037; 0.8376 0.4144 0.7520; 0.6678 0.5018 0.0005; 0.8338 0.7507 0.5021; 0.6746 0.6714 0.7537", "Sc": "0.1558 0.7506 0.9934; 0.3295 0.9989 0.0071; 0.5036 0.2528 0.0045; 0.3328 0.9958 0.4848; 0.3294 0.1641 0.7398; 0.5054 0.4163 0.7437; 0.3325 0.6718 0.2459; 0.3285 0.4970 0.4876; 0.3325 0.6692 0.7448; 0.6725 0.9957 0.9933; 0.8370 0.4124 0.2465; 0.6693 0.6718 0.2442", "N": "0.0007 0.0030 0.1877; 0.1624 0.2475 0.1921; 0.9921 0.1624 0.4365; 0.1454 0.4143 0.4306; 0.9973 0.0048 0.6882; 0.1473 0.2527 0.6899; 0.9993 0.1680 0.9404; 0.1654 0.4166 0.9489; 0.0128 0.5061 0.1825; 0.1593 0.7638 0.1945; 0.0011 0.6618 0.4452; 0.1458 0.9122 0.4412; 0.9988 0.5040 0.6890; 0.1483 0.7559 0.6937; 0.9837 0.6551 0.9321; 0.1550 0.9259 0.9308; 0.3312 0.0034 0.2218; 0.5020 0.2442 0.2091; 0.3340 0.1824 0.4470; 0.5174 0.4127 0.4445; 0.3322 0.9832 0.6909; 0.5152 0.2399 0.6831; 0.3227 0.1737 0.9440; 0.4963 0.4272 0.9452; 0.3344 0.4843 0.2006; 0.5000 0.7680 0.1816; 0.3320 0.6836 0.4552; 0.5167 0.9085 0.4390; 0.3224 0.4935 0.6870; 0.5137 0.7549 0.6876; 0.3401 0.6595 0.9556; 0.4973 0.9060 0.9307; 0.6692 0.0004 0.1993; 0.8327 0.2347 0.1858; 0.6719 0.1670 0.4423; 0.8341 0.4141 0.4509; 0.6719 0.9979 0.6995; 0.8348 0.2464 0.6889; 0.6794 0.1716 0.9307; 0.8376 0.4121 0.9486; 0.6554 0.4935 0.1905; 0.8457 0.7612 0.1834; 0.6660 0.6628 0.4475; 0.8379 0.9171 0.4374; 0.6812 0.5078 0.6885; 0.8382 0.7558 0.6926; 0.6695 0.6721 0.9492; 0.8504 0.9095 0.9351"}}, "run_times": ["one phase's search with PET-MAD, and its r²SCAN+rVV10 relaxations in our DFT code, 2 runs (96 atoms): 133 to 204 s each on 8 vCPUs (AMD EPYC).", "one phase's r²SCAN+rVV10 relaxations in our DFT code as a clamped film, with starts and steps from PET-MAD (96 atoms): 72 s on 8 vCPUs (AMD EPYC).", "r²SCAN+rVV10 relaxations and responses to fields and strains, for 1 phase, in our DFT code (96 atoms): 972 s on 16 vCPUs (Intel Xeon).", "the phases relaxed again in r²SCAN, in our DFT code, with steps from PET-MAD (96 atoms): 98 s on 8 vCPUs (AMD EPYC 9755).", "r²SCAN relaxations and responses to fields and strains, for 1 phase, in our DFT code (96 atoms): 669 s on 16 vCPUs (Intel Xeon 6975P-C).", "the phases relaxed again in PBEsol, in our DFT code, with steps from PET-MAD (96 atoms): 84 s on 8 vCPUs (AMD EPYC).", "PBEsol relaxations and responses to fields and strains, for 1 phase, in our DFT code (96 atoms): 301 s on 16 vCPUs (AMD EPYC).", "the phases relaxed again in LDA, in our DFT code, with steps from PET-MAD (96 atoms): 95 s on 8 vCPUs (Intel Xeon).", "LDA relaxations and responses to fields and strains, for 1 phase, in our DFT code (96 atoms): 380 s on 16 vCPUs (Intel Xeon).", "HSE06 single points in our DFT code, with a search for lower electronic states (96 atoms): 147 s on 16 vCPUs (AMD EPYC)."]}